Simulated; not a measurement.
{"step": "AlH(CH3)2* → AlH(CH3)* + CH3*", "covered_by": "Cl*, 6 in the cell, or 6.6 a nm²", "face": "CoAl(110)", "about": "Part of a network of reactions for the thermal atomic layer deposition of CoAl on itself. The slab was cut from the crystal at rev-vdW-DF2's lattice (a = 2.839 Å), and is 6.2 Å thick, with its lowest 50% of atoms held and Al and Co outermost. It's the face that NiAl and RhAl have lowest in rev-vdW-DF2, and its surface energy is 5% above that of CoAl's own lowest, (210), at the middle of the film's range of chemical potentials. In rev-vdW-DF2's tests of this slab with Cl, CO and an adatom, a finer k-mesh than the energies' moved an energy of adsorption by up to 0.02 eV (0.8%), a wider cell (where the site was the same) by 0.006 eV (0.3%), and more held layers by 0.04 eV (1.9%), where the percentages are of those energies' mean size. The clean slab has no moment in rev-vdW-DF2, but r²SCAN+rVV10 has a magnetic state that is 41 meV an atom lower, which isn't used.", "method": "Plane-wave PAW DFT in our DFT code. rev-vdW-DF2 made the structures and vibrations, from starts that learned potentials proposed, and r²SCAN+rVV10, optB88-vdW and RPBE are single points on those structures. optB88-vdW is close kin to rev-vdW-DF2, so their agreement shows little. RPBE has no dispersion, so it binds large fragments too weakly, to the slab and to each other. A star marks what is adsorbed. Energies are electronic, with no zero-point energy unless they say so. PET-MAD ran with D3 dispersion. The slab is Al32Co32, with its lowest 32 atoms held, in a cell of 0.91 nm² by 25 Å, with a dipole correction. Its k-mesh is 2×2 shifted for structures and 3×3 shifted for energies, which are extrapolated from a Gaussian smearing of 0.2 eV. Each energy had a search for lower electronic states. rev-vdW-DF2's also tested for a magnet, and the other methods have spin only where it found one. In a bond or a structure the slab's atoms are marked (s) and the layer's (l), and z is from the slab's highest atom under the layer alone. Atoms count as bonded within 1.22 times the sum of their covalent radii plus 0.1 Å, and hollows of different stacking aren't told apart. Wavenumbers are with the slab held still, so by the reduced mass the stretch of a bond to one of its atoms is too low, by up to about half where that atom is much the lighter. The layer is held still too, so the stretch of a heavy atom's bond to one of its light atoms can be several times too low. The layer's copies are spectators, and whatever the equation names is added to them. Every structure has that same count, which stay whole on the slab but are arranged anew, and its energy is taken against the layer alone, as its own search arranged it, which needn't be the lowest way. What is added can squeeze the spectators into the rest of a small cell, which can cost more than on a wide face at this coverage. Only a metal atom that is added, bare or in a complex, may bond to spectators, and not if one of its ligands is their like. Any other bond to one counts as another species, and so as another step. Whether such a layer would form, or last at a process's temperature, isn't tested here. Each reactant and product is at its lowest found, in a cell of its own with the whole layer. But AlH(CH3)2* was sought by landing the free molecule, so a lower form may lie behind a barrier. A path may pass through such a form, and the values still count from the given one.", "the_layer_alone_in_rev-vdW-DF2": {"copies_by_their_bonds": {"Cl to 2 Al and 1 Co": 2, "Cl to 1 Al and 2 Co": 2, "Cl to 1 Al and 1 Co": 2}}, "search": "The learned potential PET-MAD began 18 scans and 40 guesses with the bonds half made, tried tops in 64 further arrangements of the spectators, and refined the lowest. DFT tried 2 of its lowest paths, and a lower one may exist. Moves between sites, of the spectators too, are taken to be faster than the step.", "known_errors": ["Against 15 barriers of small molecules on Ru, Rh, Ir and NiAl, derived from measurements (three are those of functionals that match molecular beams, one of them RPBE), the mean absolute error was 0.41 eV (46% of the mean size) in rev-vdW-DF2, 0.50 (55%) in r²SCAN+rVV10, 0.35 (39%) in optB88-vdW and 0.16 (18%) in RPBE. On average rev-vdW-DF2 put the 7 from the gas 0.56 eV (77%) too low, the 5 splittings on the surface 0.29 eV (31%) too low and the 3 recombinations 0.28 eV (22%) too high. In rev-vdW-DF2, 29 differences between them of over 0.2 eV (0.87 on average) were 58% off, and 86% had the right sign. So rev-vdW-DF2 missed our pass mark (0.2 eV and 25%, with differences under 50% off and 85% right in sign). RPBE met it. Trends between faces are barely tested. No measured case had a halogen, a precursor or a large ligand, or was on Mo or a silicide.", "In all 26 whole reactions that were checked against tabulated enthalpies (of metal halides, carbonyls and RuO₄), all four methods put the way from the gaseous precursor to the film too far uphill, by a mean 1.6 to 1.9 eV a molecule (47% to 57% of the mean size). Their spread doesn't show this error, and how it's shared among the steps is unknown.", "That check is of clean faces. Among spectators only two values were checked, water's binding among O on Ru and CO's barrier to burning among O on Rh (with 0.44 of a layer, against the measured 0.5), and the mean absolute error was 0.18 eV (20% of the mean size) in rev-vdW-DF2, 0.33 (37%) in r²SCAN+rVV10, 0.18 (21%) in optB88-vdW and 0.27 (30%) in RPBE. These are too few for a pass.", "A lower arrangement may exist. A fragment that is no step's reactant has seldom had such a start.", "Of 161 random states and tops on covered faces, a search twice as long from another seed found one lower by over 0.1 eV for 29 (18%), by 1.12 eV at most, and only a higher one for 25. It found one for 1 of the 2 that had none.", "In 14 random cases with no spin in the narrower cells, VASP's r²SCAN+rVV10 gave the saddles' heights over their two ends within 0.008 eV of this program's on average (1.0% of their mean size), and 0.04 eV at worst."], "outcome": "The top is a saddle that was converged on DFT's forces, with a negative curvature along its mode. DFT relaxations from its two sides gave the structures before and after it. Those could stop at 0.05 eV/Å, so either may be a shelf and no true minimum.", "top_above_the_reactants_eV": {"covered": {"rev-vdW-DF2": 0.43, "r²SCAN+rVV10": 0.41, "optB88-vdW": 0.54, "RPBE": 0.59, "range": "0.18 eV, 37% of their mean size (0.13 eV without RPBE)"}}, "top_above_the_free_molecule_eV": {"covered": {"rev-vdW-DF2": -1.55, "r²SCAN+rVV10": -1.85, "optB88-vdW": -1.45, "RPBE": -0.31, "range": "1.54 eV, 119% of their mean size (0.40 eV without RPBE)", "signs": "agree"}}, "top_above_the_products_eV": {"covered": {"rev-vdW-DF2": 0.68, "r²SCAN+rVV10": 0.7, "optB88-vdW": 0.63, "RPBE": 0.72, "range": "0.09 eV, 13% of their mean size (0.07 eV without RPBE)"}}, "reaction_energy_eV": {"covered": {"rev-vdW-DF2": -0.24, "r²SCAN+rVV10": -0.29, "optB88-vdW": -0.09, "RPBE": -0.13, "range": "0.20 eV, 107% of their mean size (0.20 eV without RPBE)", "signs": "agree"}, "clean": {"rev-vdW-DF2": -0.62, "r²SCAN+rVV10": -0.85, "optB88-vdW": -0.47, "RPBE": -0.44}}, "entrance": "PET-MAD pressed the molecule through the layer onto the slab and lifted it off in several ways, and DFT relaxed only the highest point of the lowest one or two, with the height of its centre held and springs that keep its bonds from stretching far, which can raise it. A point whose layer then moved by over 0.8 Å is passed over, so the easiest way in may be lower. It lay 4.5 Å from the slab, and at -0.24 eV against the free molecule in rev-vdW-DF2. So no clear barrier over the gas was seen, but the potential may hide one further in.", "rates": {"about": "By transition-state theory, at kT/h over the highest in free energy of the top and the two sides, with no tunnelling, diffusion or count of equivalent paths. Where two fragments meet, a constant is per site, and is to be multiplied by both coverages. The adsorbate's atoms vibrate harmonically on a rigid slab, with imaginary modes and those under 50 cm⁻¹ raised to that, which understates the entropy of what is loosely bound. They leave out the layer's own vibrations and the entropy of its arrangements.", "°C": [200, 300, 400], "forward": {"rev-vdW-DF2_zero_point_change_to_the_top_eV": -0.04, "rev-vdW-DF2_prefactor_over_the_top_at_300_°C_per_s": "6.6e+11", "log10_rate_constant_per_s": {"rev-vdW-DF2": [7.7, 8.4, 8.9], "r²SCAN+rVV10": [8.0, 8.6, 9.1], "optB88-vdW": [6.5, 7.4, 8.0], "RPBE": [6.0, 7.0, 7.7], "range": [2.0, 1.6, 1.4], "range_without_RPBE": [1.5, 1.2, 1.1]}}, "backward": {"rev-vdW-DF2_zero_point_change_to_the_top_eV": -0.02, "rev-vdW-DF2_prefactor_over_the_top_at_300_°C_per_s": "5.5e+12", "log10_rate_constant_per_s": {"rev-vdW-DF2": [5.7, 7.0, 7.8], "r²SCAN+rVV10": [5.5, 6.8, 7.7], "optB88-vdW": [6.1, 7.3, 8.1], "RPBE": [5.2, 6.6, 7.5], "range": [0.9, 0.7, 0.6], "range_without_RPBE": [0.6, 0.5, 0.4]}}, "from_the_gas": {"about": "Of an ideal gas that is trapped at every collision, and then either leaves or takes this step, on 15 sites a nm². It assumes a free way to where the path begins, which may be a ready hole in the layer, so the real chance may be orders of magnitude lower.", "collisions_per_site_and_s_at_10_Pa": [11000.0, 9600.0, 8900.0], "log10_chance_per_collision_if_the_way_in_is_free": {"rev-vdW-DF2": [0.0, 0.0, 0.0], "r²SCAN+rVV10": [0.0, 0.0, 0.0], "optB88-vdW": [0.0, 0.0, 0.0], "RPBE": [-3.6, -4.1, -4.3], "range": [3.6, 4.1, 4.3], "range_without_RPBE": [0.0, 0.0, 0.0]}}}, "in_rev-vdW-DF2": {"apart": {"AlH(CH3)2*": "Al to 1 Al and 1 Co; H to 1 Co; Al to a spectator's Cl", "AlH(CH3)*": "Al to 2 Al and 2 Co; H to 1 Co; Al to a spectator's Cl (×2)", "CH3*": "C to 1 Al and 2 Co; H to 1 Co"}, "along_the_path": {"before": {"eV_against_the_top_on_the_structures_mesh": -0.02, "parting_Al1–C6_Å": 2.35, "bonded": "Al to 1 Al and 1 Co; C to 1 Al and 1 Co; H to 1 Co (×2); Al to a spectator's Cl"}, "top": {"eV_against_the_top_on_the_structures_mesh": 0.0, "parting_Al1–C6_Å": 2.61, "bonded": "Al to 1 Al and 1 Co; C to 1 Al and 1 Co; H to 1 Co; H to 1 Al and 1 Co; Al to a spectator's Cl"}, "after": {"eV_against_the_top_on_the_structures_mesh": -0.31, "parting_Al1–C6_Å": 3.49, "bonded": "Al to 2 Al and 2 Co; C to 1 Co; H to 1 Al and 2 Co; Al to a spectator's Cl"}}, "at_the_top": {"bonds_to_the_slab_Å": {"Al1–Co(s)": [2.35], "Al1–Al(s)": [2.7], "C6–Al(s)": [2.18], "C6–Co(s)": [2.21], "H9–Co(s)": [1.71], "H10–Co(s)": [1.52], "H10–Al(s)": [2.03]}, "own_bonds_Å": {"Al1–C2": 1.95, "C6–H9": 1.18, "Al1–H10": 1.94}, "bader_charge_e": 0.29, "bader_charges_e": {"Al1": 2.11, "C2": -0.72, "C6": -0.78}, "work_function_eV": {"the_layer_alone": 5.31, "with_it": 5.02}, "wavenumbers_cm-1": "34i 93 99 145 207 218 254 286 358 396 447 613 627 646 677 698 789 1179 1230 1319 1395 1399 1442 1809 2143 2895 2934 2969 3001 3033", "to_the_nearest_spectators_Å": ["Al1–Cl(l) 2.25", "H8–Cl(l) 2.59", "H9–Cl(l) 2.95"], "structure_Å": "Al1 0.00 0.00 2.03; C2 0.24 0.66 3.85; H3 0.60 -0.14 4.51; H4 -0.74 0.99 4.23; H5 0.94 1.51 3.92; C6 2.24 -1.29 1.69; H7 2.41 -0.39 2.30; H8 1.95 -2.12 2.37; H9 3.36 -1.62 1.49; H10 -0.02 1.72 1.13; Al(s) 0.94 -1.44 -0.05; Co(s) 0.00 0.89 -0.15; Co(s) 3.32 -1.49 -0.22; Al(s) -0.80 3.16 -0.06; Cl(l) -1.40 -1.75 2.26; Cl(l) 2.40 -4.61 1.83; Cl(l) 5.70 -3.37 1.83"}}, "notes": ["On the clean face's lowest proposed path DFT found no saddle, as it only falls towards the products, so there is no top to compare.", "Past the top further bonds part, to give Al(CH3)* + CH3* + H*, so the path doesn't end at the equation's products."], "doubts": ["Some of these results are doubtful; see the notes after them."], "notes_on_the_results": {"doubts": ["In rev-vdW-DF2 1 of 3 starts of AlH(CH3)2* on the clean face didn't stay as they were. The lowest of those became Al(CH3)* + CH3* + H*, 0.41 eV below the given state, which may be short-lived.", "On PET-MAD 37 of 112 starts of AlH(CH3)2* on the clean face broke up, so it may split as it lands. Its state is only the lowest that stayed whole.", "AlH(CH3)* is 0.26 eV higher in rev-vdW-DF2 in the lowest pose found with no bond past the usual limit.", "In rev-vdW-DF2 1 of 5 starts of AlH(CH3)* didn't stay as they were. The lowest of those became Al(CH3)* + H*, 0.11 eV below the given state, which may be short-lived."]}, "run_times": ["a search for a fragment's layers with the learned potential PET-MAD (80 atoms): 1,915 s on 16 vCPUs (AMD EPYC).", "anneals by molecular dynamics, and relaxations with a learned potential, and not DFT (70 atoms): 101 s on one shared H100.", "relaxations with a learned potential, and not DFT (70 atoms): 1 s on one shared H100.", "rev-vdW-DF2 relaxation of a slab in our DFT code, 4 runs (70 atoms): 36 to 58 s each on 16 vCPUs (AMD EPYC).", "rev-vdW-DF2 single point on a slab in our DFT code, with a search for lower electronic states, 4 runs (70 to 80 atoms): 26 to 1,734 s each on 16 vCPUs (AMD EPYC, Intel Xeon).", "a search for a fragment's poses with the learned potential PET-MAD (74 atoms): 850 s on 16 vCPUs (AMD EPYC).", "a search for a step's saddles with the learned potential PET-MAD, 2 runs (74 to 80 atoms): 944 to 1,608 s each on 16 vCPUs (AMD EPYC, Intel Xeon).", "a search for a fragment's poses among spectators with the learned potential PET-MAD (80 atoms): 541 s on 16 vCPUs (Intel Xeon).", "rev-vdW-DF2 search for a saddle and its ends in our DFT code, with the learned potential PET-MAD choosing the steps (80 atoms): 372 s on 16 vCPUs (AMD EPYC).", "r²SCAN+rVV10 single point on a slab in our DFT code, with a search for lower electronic states, 2 runs (70 to 80 atoms): 130 to 232 s each on 16 vCPUs (AMD EPYC, Intel Xeon).", "optB88-vdW single point on a slab in our DFT code, with a search for lower electronic states, 2 runs (70 to 80 atoms): 34 s each on 16 vCPUs (AMD EPYC).", "RPBE single point on a slab in our DFT code, with a search for lower electronic states, 2 runs (70 to 80 atoms): 21 to 25 s each on 16 vCPUs (AMD EPYC).", "rev-vdW-DF2 force constants of an adsorbate by finite differences in our DFT code, 2 runs (80 atoms): 278 to 435 s each on 16 vCPUs (AMD EPYC, Intel Xeon)."]}